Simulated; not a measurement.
{"material": "amorphous Al₅₁B₄₉ oxide", "nominal_atomic_percent": {"Al": 20.4, "B": 19.6, "O": 60.0}, "how_its_cells_were_made": "The learned potential PET-MAD-S 1.6 cooled 6 melts of about 100 atoms (starting temperature 3200 to 3500 K) at 88 to 96 K/ps, with its pressure corrected to DFT's, to 45% of their starting temperature, and then to 300 K in a few ps. VASP, in r²SCAN+rVV10 without spin, then relaxed each glass's atoms and volume at 0 K. Springs kept the hot anions from pairing. So fast a quench leaves more disorder than a real glass has, and the composition may really crystallise or unmix.", "cell": "Number 2 of 6. One cell's values scatter about the glass's.", "atoms_in_the_cell": {"Al": 21, "B": 19, "O": 60}, "structure": {"method": "A learned potential's quench, last relaxed in r²SCAN+rVV10 by our DFT code.", "cubic_cell_side_angstrom": 10.459, "positions_angstrom": {"Al": [[6.95, 3.69, 4.09], [1.25, 4.75, 4.85], [3.23, 2.71, 6.63], [8.83, 2.21, 9.46], [6.67, 3.26, 7.24], [9.49, 8.13, 8.88], [7.81, 4.2, 1.23], [1.79, 1.88, 9.5], [4.63, 5.73, 2.93], [2.12, 4.15, 1.65], [9.99, 4.34, 2.85], [4.15, 2.61, 3.11], [3.39, 10.06, 6.24], [0.1, 10.43, 5.54], [1.84, 8.77, 7.87], [6.38, 6.15, 5.39], [9.0, 5.12, 6.06], [4.31, 9.88, 9.44], [5.58, 0.97, 5.11], [8.46, 10.11, 0.84], [6.19, 1.44, 0.58]], "B": [[9.93, 5.4, 8.88], [5.85, 9.81, 2.5], [6.01, 4.37, 10.01], [4.16, 7.79, 4.72], [7.15, 6.79, 0.18], [8.38, 7.91, 6.35], [4.49, 4.87, 6.99], [8.78, 6.88, 2.02], [0.75, 9.96, 10.13], [3.87, 1.85, 0.55], [4.58, 8.04, 1.25], [2.24, 6.07, 7.05], [8.17, 1.36, 6.75], [6.87, 8.82, 9.4], [3.89, 5.61, 0.36], [10.36, 3.69, 10.42], [9.36, 8.93, 3.33], [1.79, 2.11, 4.4], [6.11, 8.9, 5.88]], "O": [[3.82, 6.63, 4.13], [3.14, 4.96, 7.2], [8.7, 9.79, 2.54], [2.76, 2.61, 0.44], [3.43, 9.54, 7.98], [7.39, 8.85, 6.32], [1.92, 0.19, 10.0], [6.01, 9.73, 9.01], [0.6, 8.91, 9.15], [4.66, 4.85, 10.03], [5.83, 10.45, 3.67], [6.94, 1.65, 6.11], [8.89, 3.68, 10.42], [5.19, 8.57, 2.36], [9.19, 0.6, 6.45], [9.44, 8.06, 7.15], [2.49, 2.15, 8.01], [6.53, 7.49, 9.65], [5.35, 9.95, 6.19], [8.22, 9.13, 9.64], [0.41, 4.71, 9.61], [9.37, 6.52, 9.44], [4.03, 8.7, 0.24], [2.25, 7.09, 7.89], [5.34, 5.86, 6.75], [6.51, 4.0, 8.78], [5.61, 7.82, 5.13], [2.6, 5.47, 0.59], [4.63, 1.72, 1.69], [0.12, 2.32, 9.68], [7.88, 1.18, 0.02], [6.9, 5.45, 0.32], [9.44, 7.56, 2.96], [6.33, 3.28, 0.63], [7.84, 7.44, 1.18], [2.13, 3.25, 5.28], [8.09, 6.67, 5.72], [4.57, 6.59, 1.31], [5.58, 2.6, 4.14], [6.18, 5.33, 3.78], [2.53, 2.04, 3.28], [4.57, 1.17, 9.99], [10.2, 10.21, 0.48], [0.76, 1.36, 4.72], [9.54, 4.94, 7.65], [9.92, 4.52, 4.71], [6.48, 10.29, 1.36], [7.39, 4.24, 5.79], [3.84, 1.27, 5.71], [9.91, 9.2, 4.53], [0.38, 3.61, 1.32], [1.38, 5.98, 6.01], [1.49, 9.85, 6.51], [3.36, 8.78, 5.04], [8.99, 5.52, 1.93], [1.29, 4.8, 3.12], [8.17, 2.26, 7.84], [4.87, 3.52, 6.81], [3.84, 4.23, 2.54], [8.19, 3.46, 2.86]]}}, "density": {"method": "The volume that VASP's r²SCAN+rVV10 gave after the learned potential's quench.", "known_error": "It was 4% from the measured density (root mean square) in 45 oxide glasses and dense films.", "g_per_cm3": 2.51}, "thermal_conductivity": {"method": "Calculated by the harmonic theory of Allen and Feldman, in r²SCAN+rVV10 without spin, by our plane-wave PAW DFT code. That relaxed the cell's atoms again at its volume, to 0.003 eV/Å, and found its force constants by perturbation theory, at 500 eV and Γ. They were interpolated to 4×4×4 wavevectors, with the long-ranged forces of the Born charges. A mode's diffusivity sums its couplings to the others by the heat flux, and we gave that sum's delta function a Gaussian's standard deviation of 1.7 meV, which is four spacings of the lower half of the modes. The modes have Bose–Einstein statistics, and the structure is frozen at every temperature. Anharmonicity, the long free paths of sound waves, any electrons' heat and a film's interfaces are left out.", "known_error": "It usually reads low, and it failed its check on films. For about 55 bulk oxide glasses at room temperature, it gave a median 0.8 of the measured value, and 0.65 to 1.1 for eight in ten. About a quarter of those were measured as diffusivities, which we multiplied by our own heat capacities. For 19 oxide and nitride films the median was 0.8 too, but that range was 0.5 to 1.6, and it predicted the changes between one laboratory's films no better than assuming none. In–Zn and In–Ga–Zn oxides read 0.45 to 0.75, and no oxide of Hf or Zr could be checked. Other temperatures are nearly unchecked, and the cold values can be much lower still, as Si₃N₄'s was at 100 K.", "at_300_k_w_per_m_k": 0.983, "along_x_y_and_z_at_300_k_w_per_m_k": [1.02, 1.01, 0.92], "by_temperature_w_per_m_k": {"100 K": 0.435, "150 K": 0.636, "200 K": 0.787, "250 K": 0.899, "300 K": 0.983, "400 K": 1.1, "500 K": 1.17, "600 K": 1.21}}, "dielectric_response": {"method": "Perturbation theory in r²SCAN+rVV10 by our DFT code, on a shifted 2×2×2 mesh, with the ions' part from the harmonic modes at Γ. One soft mode can dominate that part in a cell.", "known_error": "These weren't themselves checked against measurements. In 356 oxide cells both constants were a median 2% above those of a method in VASP, whose static constant erred by about 25% against measured oxides. That one was 1.6 to 1.8 times too high for five of nine films with much La or Zr, and only 0.4 to 0.6 of the four highest measured constants, those of Nb₂O₅, SrTa₂O₆, LaLuO₃ and a bismuth borate.", "electronic_dielectric_constant": 2.48, "static_dielectric_constant": 5.73, "mean_born_charges_e": {"Al": 2.78, "B": 2.21, "O": -1.67}}, "run_times": ["r²SCAN+rVV10 relaxation, perturbation theory with a field and Allen–Feldman sums in our DFT code (100 atoms): 372 s on 16 vCPUs (AMD EPYC)."]}